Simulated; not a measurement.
{"formula": "TbPO4", "space_group": "I4_1/amd", "property": "refractive index and optical absorption", "method": {"name": "r²SCAN by independent particles, moved to HSE06's gap, without excitons, local fields, phonons or spin–orbit coupling", "program": "our DFT code"}, "notes": ["The 4f electrons of Tb are held in the core, so every transition from or to them is missing, and the real crystal can absorb light below these onsets.", "The onsets share the error of HSE06's gap. In our tests on 19 crystals other than halides to which it gave over 6 eV, HSE06 missed the measured gap, mostly an edge of absorption, by 0.65 eV on average, and was usually too narrow.", "The remaining notes are on the crystal's structure and ground state.", "Tb is calculated as trivalent, with its 4f electrons held in the core, so their moment and levels are left out. Its PAW file is pslibrary's, regenerated with an added f projector that was set by agreement with VASP.", "Tb's filled 4f level can really lie above the anions' bands, and narrow the gap greatly.", "The gap in r²SCAN is usually too narrow, unless a real 4f level lies inside it."], "caution": "The crystal's structure or ground state is in some doubt; see the notes after the results.", "values": {"refractive_index_at_long_wavelengths": 1.74, "electronic_permittivity": 3.01, "refractive_index_at_589_nm": 1.75, "refractive_index_at_589_nm_by_polarisation": {"across c": 1.73, "along c": 1.8}, "birefringence_at_long_wavelengths": 0.074, "birefringence_at_589_nm": 0.076, "abbe_number": 72, "onset_of_direct_absorption_at_1_per_μm_eV": 8.0, "onset_above_band_gap_eV": 0.12, "onset_of_direct_absorption_at_10_per_μm_eV": 8.22, "direct_absorption_at_589_nm_per_μm": 0, "efficiency_of_an_ideal_solar_cell_0.5_μm_thick_by_direct_absorption_percent": 0.0}, "measured": ["Measured: refractive index 1.866 (at 589 nm, along c).", "Measured: refractive index 1.677 (at 589 nm, in the basal plane)."], "structure": {"origin_choice": 2, "cell": {"a": 6.925, "c": 6.044}, "sites": [["Tb", "4a", 0, 0.75, 0.125], ["P", "4b", 0, 0.25, 0.375], ["O", "16h", 0, 0.0757, 0.2164]], "relaxed_in": "r²SCAN", "starting_structure": "a measured one from the Crystallography Open Database"}, "ground_state": {"method": "r²SCAN", "program": "our DFT code", "energy_above_hull_meV_per_atom": 0, "magnetic_order_without_4f_moments": "none"}, "notes_on_the_results": {"notes": ["Every transition is moved up by 1.14 eV, which makes the least direct gap 7.97 eV, as in HSE06. The band gap in HSE06 is 7.88 eV, and without phonons nothing is absorbed between the two.", "The transition across r²SCAN's least direct gap, at Γ, is forbidden or nearly so: its Kane energy 2|p|²/m is under 0.01 eV. The first transition at that point whose mean Kane energy is 1 eV or more lies 0.58 eV higher.", "Some polarisation reaches 1 per μm at 7.99 eV, and at 8.16 eV all of them do, a spread of 0.16 eV. By axis, it is first reached at 7.99 eV across c and 8.16 eV along c.", "Up to 15 eV, the mean ε₂, smoothed, has peaks of 2.0 at 8.5 eV, 4.6 at 10.1 eV, 4.3 at 11.0 eV and 4.1 at 12.2 eV.", "The remaining notes are on the crystal's structure and ground state.", "Only estimates put some other structures of this formula higher, so one may still be lower. They rest partly on a stored DFT result in VASP's r²SCAN, shifted by a fit to the scale of our DFT code's r²SCAN, and partly on a structure that a learned potential relaxed, and DFT didn't."], "on_the_method": {"known_error": "We have no test with 4f electrons held in the core, and in our tests on 54 other crystals with direct gaps over 1.2 eV, it missed the refractive index measured below the gap by 3% on average."}}, "run_times": {"this_property": ["Our DFT code, HSE06 single point with band energies (12 atoms, 32 k-points, bands at 2 k-points): 22 s on 16 vCPUs (AMD EPYC).", "Our DFT code, r²SCAN single point with independent-particle optics, 2 runs (12 atoms, 5×5×5 k-mesh): 13 s (1 k-point for the optics, 36 empty bands) and 62 s (48 empty bands) on 4 vCPUs (AMD EPYC).", "Together these used 11 vCPU-minutes."]}}